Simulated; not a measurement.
{"formula": "Ni2TiIn", "space_group": "Fm-3m", "property": "relaxed structure and ground state", "method": {"name": "r²SCAN+D4", "program": "dft", "in_general": "The crystal is relaxed with density functional theory in a plane-wave PAW code, using r²SCAN+D4, with spin. That is r²SCAN, a meta-GGA functional, with the D4 correction for dispersion forces. DFT starts from a learned potential's guess (PET-MAD or PET-OMat) where that lies near the starting structure, and from the starting structure too where the guess goes far. A few collinear magnetic orders are tried wherever a moment survives, and the relaxation keeps the starting symmetry unless such an order lowers it. All this is at 0 K, for perfectly ordered crystals, without zero-point energy, spin–orbit coupling or a Hubbard U. D4 adds an attraction between pairs of atoms, whose strength goes by their elements, their numbers of neighbours and their estimated charges, and a term for triples. For many elements the pairs' strength can change abruptly with the number of neighbours, which put steps of up to 40 meV per atom in the energies of their measured crystals as we scaled the cells. Such steps turned up with Be, Na, Mg, K, Ca, Cr, Mn, Fe, Co, Ni, Rb, Sr, Tc, Ru, Pd, In, Sn, Cs, Ba, Eu, Re, Os, Tl and Pb, though seldom with some of them. Smaller ones, of up to about 7 meV per atom, also turned up with some of the other elements, most often Mo and W."}, "notes": ["The dispersion term of r²SCAN+D4 can change abruptly with an atom's number of neighbours. As we scaled measured crystals' cells, this put steps of up to 12 meV per atom in the energies of some with Ni, and of up to 8 meV per atom in the energies of some with In. We didn't check this crystal or its elements' references for such a step. One could make its cell and energy wrong."], "values": {"volume_Å3_per_atom": 13.85, "density_g_per_cm3": 8.4, "formation_energy_eV_per_atom": -0.375, "band_gap_eV": 0.0, "magnetic_order": "none"}, "structure": {"cell": {"a": 6.051}, "sites": [["Ni", "8c", 0.25, 0.25, 0.25], ["Ti", "4a", 0, 0, 0], ["In", "4b", 0.5, 0.5, 0.5]], "relaxed_in": "r²SCAN+D4", "starting_structure": "a calculated one from the Materials Project", "before_relaxation": {"space_group": "Fm-3m", "cell": {"a": 6.126}, "sites": [["Ni", "8c", 0.25, 0.25, 0.25], ["Ti", "4a", 0, 0, 0], ["In", "4b", 0.5, 0.5, 0.5]]}}, "notes_on_the_results": {"notes": ["Relaxed Ni₂TiIn: space group Fm-3m, 4 atoms in the primitive cell, 13.85 Å³ per atom, 8.40 g/cm³", "Neighbours: Ni has 4 In at 2.62 Å, 4 Ti at 2.62 Å and 6 Ni at 3.03 Å. Ti has 8 Ni at 2.62 Å and 6 In at 3.03 Å. In has 8 Ni at 2.62 Å and 6 Ti at 3.03 Å.", "Formation energy: −0.375 eV per atom, from ferromagnetic fcc Ni (space group Fm-3m), ω-Ti (space group P6/mmm; r²SCAN+D4 puts this form 18 meV per atom lower than hcp Ti) and fcc In (space group Fm-3m, not its usual form).", "Magnetism: no moments. No lower state came from starting with parallel or opposed spins.", "Band gap (r²SCAN+D4): none, so it is a metal. The density of states at the Fermi level, averaged over about 0.1 eV, is 0.86 per eV per atom."]}, "run_times": {"this_calculation": ["r²SCAN+D4 single point, 15 runs: from 3 s (4 atoms, 8×8×8 k-mesh, light settings) to 16 s (8 atoms, 256 k-points, spin-polarised, light settings) on 4 vCPUs, summing to 2.1 min.", "r²SCAN+D4 relaxation, 2 runs (4 atoms): 5 s (9×9×9 k-mesh, 5 steps) and 9 s (16×16×16 k-mesh, 4 steps) on 4 vCPUs (AMD EPYC).", "r²SCAN+D4 single point with band energies (4 atoms, 9×9×9 k-mesh, bands at 132 k-points): 5 s on 4 vCPUs (AMD EPYC).", "Together these used 9.8 vCPU-minutes."]}}